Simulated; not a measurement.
{"formula": "NiRh2Zn4", "space_group": "I4/mmm", "property": "relaxed structure and formation energy", "method": {"name": "r²SCAN", "program": "dft", "known_error": "On alloys and other crystals with few anions or none in our tests, it missed measured formation enthalpies by 0.05 eV per atom and volumes by 1.5% on average. Its competing phases and elements may have used any of our builds. Put on one zero, their energies agreed within 0.13 meV per atom in nine of ten, but about one magnetic run in fifty ended in another state."}, "notes": ["A learned potential took the relaxation's first steps, and DFT finished it. No distortion of lower symmetry was looked for, except any that an order of spins or orbitals brings, so the crystal may be unstable against one.", "The hull is built from a list of measured and predicted phases of these elements, in the same method. Most of those were relaxed by a learned potential and then loosely by DFT, which in a few left the potential's cell as it was.", "In our tests the cohesive energies of 22 transition metals missed by 0.4 eV per atom on average, and a compound carries its elements' errors in proportion.", "The states at the Fermi level are averaged over about 0.1 eV.", "The formation energy is relative to ferromagnetic fcc Ni, fcc Rh and hcp Zn.", "Our list of phases has no other structure of this formula, so none was compared."], "structure": {"cell": {"a": 5.739, "c": 6.009}, "sites": [["Ni", "2a", 0, 0, 0], ["Rh", "4c", 0, 0.5, 0], ["Zn", "8f", 0.25, 0.25, 0.25]], "relaxed_in": "r²SCAN", "before_relaxation": {"source": "a calculated one from the Alexandria database", "space_group": "I4/mmm", "cell": {"a": 5.822, "c": 6.1}, "sites": [["Ni", "2a", 0, 0, 0], ["Rh", "4c", 0, 0.5, 0], ["Zn", "8f", 0.25, 0.25, 0.25]]}}, "values": {"formation_energy_eV_per_atom": -0.365, "energy_above_hull_meV_per_atom": 30, "cohesive_energy_eV_per_atom": 3.42, "band_gap_eV": 0.0, "states_at_fermi_level_per_eV_per_atom": 0.17, "unenhanced_sommerfeld_coefficient_mJ_per_K2_per_mol_of_atoms": 0.4, "density_g_per_cm3": 8.83, "volume_Å3_per_atom": 14.14, "magnetic_order": "none", "dimensions_of_bonding": 3, "is_polar": false, "nearest_neighbours_Å": {"Ni–Zn": 2.52, "Rh–Zn": 2.52}, "neighbours": {"Ni": "8 Zn at 2.52 Å and 4 Rh at 2.87 Å [distorted cuboctahedron]", "Rh": "8 Zn at 2.52 Å, 2 Ni at 2.87 Å and 2 Rh at 3.00 Å [distorted cuboctahedron]", "Zn": "2 Ni at 2.52 Å, 4 Rh at 2.52 Å and 6 Zn (4 at 2.87 and 2 at 3.00 Å)"}, "lowest_mixture_of_other_formulas": [{"formula": "NiRhZn2", "space_group": "Fm-3m", "share_of_atoms": 0.571, "formation_energy_eV_per_atom": -0.37, "structure_is_from": "the Materials Project"}, {"formula": "RhZn2", "space_group": "Cmcm", "share_of_atoms": 0.429, "formation_energy_eV_per_atom": -0.428, "structure_is_from": "Alexandria"}], "energy_above_that_mixture_meV_per_atom": 30}, "notes_on_the_results": {"notes": ["No lower state came from starting with parallel or opposed spins.", "Its electrons could fill whole bands, but these overlap the next by at least 1.49 eV."]}, "run_times": {"relaxation_and_ground_state": ["The learned potential PET-OMat, first guess at the structure, which DFT may not use (7 atoms): 12 s on 4 vCPUs (AMD EPYC).", "r²SCAN single point, 10 runs: from 4 s (7 atoms, 288 k-points, light settings) to 24 s (14 atoms, 144 k-points, spin-polarised, light settings) on 4 vCPUs (AMD EPYC), summing to 95 s.", "r²SCAN single point (14 atoms, 180 k-points, spin-polarised, light settings): 12 s on 16 vCPUs (AMD EPYC).", "r²SCAN relaxation (7 atoms, 384 k-points, 6 steps): 15 s on 4 vCPUs (AMD EPYC).", "r²SCAN single point with band energies (7 atoms, 8×8×8 k-mesh, bands at 215 k-points): 22 s on 4 vCPUs (AMD EPYC).", "Together these used 13 vCPU-minutes."]}}